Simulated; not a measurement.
{"formula": "Ba2PdIrO6", "space_group": "I4/m", "property": "magnetocrystalline anisotropy and orbital moments", "method": {"name": "r²SCAN with spin–orbit coupling, in the projected form, by second variation", "program": "dft", "known_error": "Our tests hardly cover such a crystal, and so don't give its error. r²SCAN has no unique form for spins that can tilt. On 60 random magnets with small cells, in the DFT code but with older PAW data and coarser k-meshes, the spin–orbit part in its multicollinear form, which we trust less, differed from the projected form's by a median of 21%, and had the other sign for 6. In the projected form, second variation came within 10% of self-consistent runs for 56 of the 58 of those that had both."}, "notes": ["With so heavy an element, second variation can be a third off a self-consistent result.", "With 4d and 5d ions we have set three insulators against measurements, whose sizes are uncertain by a factor of two or three. For SrRu₂O₆ and NaOsO₃ r²SCAN gave the measured easy axis, but a smaller size, by up to about five times, or fifteen with canting left out. For (NH₄)₂ReF₆, with rubidium standing in for its ammonium, it gave about twice the size that a powder's susceptibility suggests, and the other sign.", "The anisotropy is for 0 K, and includes the dipolar energy. We haven't tested the orbital moments against measurements.", "An element's sites are numbered as they come in the structure.", "The remaining notes are on the crystal's structure and ground state.", "The magnetic orders were compared without spin–orbit coupling, which is strong on Ir, and can change which is lowest.", "r²SCAN can choose the wrong magnetic order, or give one to a crystal that really has none."], "caution": "The crystal's structure or ground state is in some doubt; see the notes after the results.", "values": {"anisotropy_constant_MJ_per_m3": 13.2, "anisotropy_energy_meV_per_magnetic_atom": 12, "easy_axis": "c", "hard_axis": "[−0.17 1 0]", "direction_is_clear_of_the_known_error": null, "orbital_moments_μB": {"spins along c": {"Ir": -0.01, "O1": -0.014, "O2": 0.014}, "spins along [1 0.17 0]": {"Ir": -0.024, "O1": 0.025, "O2": 0.001}}}, "structure": {"cell": {"a": 5.454, "c": 9.514}, "sites": [["Ba", "4d", 0, 0.5, 0.25], ["Pd", "2a", 0, 0, 0], ["Ir", "2b", 0, 0, 0.5], ["O", "4e", 0, 0, 0.2956], ["O", "8h", 0.1957, 0.3161, 0]], "relaxed_in": "r²SCAN", "starting_structure": "a calculated one from the Alexandria database"}, "ground_state": {"method": "r²SCAN", "program": "dft", "energy_above_hull_meV_per_atom": 52, "magnetic_order": "antiferromagnetic"}, "notes_on_the_results": {"notes": ["In the calculated order, spins are opposed in all of the Ir–Ir pairs at 5.45 Å and in half at 6.12 Å. The real crystal's pattern can be another.", "These values may be far off, even in sign, since it is an insulator whose Ir has a d orbital of the minority spin that is 57% full.", "Spin–orbit coupling is added to the collinear state by second variation. In r²SCAN the spin moments within atomic spheres are Ir ±1.03, O1 ±0.17, O2 ±0.17 μB. Without spin–orbit coupling, and on a rough k-mesh, the gap is about 0.2 eV.", "The easiest direction comes out as c. Spins along [1 0.17 0] cost 11.67 meV per magnetic atom more, and along [−0.17 1 0], the hardest, 12.11. The barrier between the first two is K = 13.22 MJ/m³, to within about 0.11 from the k-points and their smearing. The order has less symmetry than the crystal, and this is for the domain whose spins are reversed by the shortest step along [1 −1 1] and kept by that along [111].", "In meV per magnetic atom, the energy along [1 0.17 0] less that along c is made of +11.67 from spin–orbit coupling in second variation and +0.00 from the dipolar fields between the atoms (without a sample's shape). Half the change in each element's spin–orbit energy is Ba +0.39, Pd +1.35, Ir +13.07, O +0.24. That splits what two elements cause together equally between them, and would add up to the first part if second order were exact.", "Orbital moments are means over a site's atoms, projected on orthogonalised (Löwdin) atomic orbitals, in second variation, and positive where parallel to the atom's spin.", "The dipolar part is summed over the spin density of the run without spin–orbit coupling. It leaves out each atom's field on itself, taking an atom to be all the points that lie nearest to it.", "In its projected form, r²SCAN sees the spin density only along the direction that is being tested, so a tilt of the spins away from that direction has no exchange field.", "The finest k-mesh has 504 points, with a smearing of 0.05 eV. The directions are compared by their free energies at that smearing. The PAW data and the cutoff, of 627 eV, are the defaults of the DFT code.", "The remaining notes are on the crystal's structure and ground state.", "Without a U, the gap in r²SCAN of a compound with moments on an open d shell can be several times too narrow."]}, "run_times": {"this_property": ["r²SCAN single point (20 atoms, 63 k-points, spin-polarised): 37 s on 4 vCPUs (Intel Xeon).", "NumPy and SciPy, dipolar sum over the spin density: 14 s on 4 vCPUs (Intel Xeon).", "r²SCAN single point with force-theorem magnetic anisotropy, continued from the converged state (20 atoms, 63 k-points, 504-point k-mesh for the non-self-consistent bands, spin-polarised): 5.0 min on 4 vCPUs (Intel Xeon).", "Together these used 23 vCPU-minutes."]}}